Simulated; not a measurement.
{"formula": "SrTiTeO6", "space_group": "P-31c", "property": "infrared spectrum", "method": {"name": "r²SCAN, from the harmonic vibrations at Γ and the Born charges", "program": "dft", "known_error": "In our tests of r²SCAN on 200 measured infrared and Raman lines of 41 crystals, half of the frequencies were within 1.6% and nine in ten within 7%, soft ones worst, but no intensity was compared with a measurement."}, "notes": ["By symmetry, the optical modes are 3A1g + 8Eg, seen in Raman spectra alone; 5A2u + 9Eu, seen in infrared spectra alone; and 4A1u + 5A2g, seen in neither.", "Only a few kinds of bond are examined in naming a mode's motion, so it may also stretch others.", "The lines are at their harmonic, transverse frequencies. Stability away from Γ wasn't calculated. Intensities are areas, averaged over directions and for a mole of the formula as it's written. A relative one has the largest as 100, and is null where symmetry forbids the line. Brackets give the direction of the field that is absorbed. Only the main shares of the kinetic energy are given.", "The values leave out spin–orbit coupling.", "The remaining notes are on the crystal's structure and ground state.", "In a wide-gap oxide of Ti, V, Nb, Ta, Mo or W, the gap in r²SCAN is typically 0 to 15% below the measured edge of absorption, by our tests."], "caution": "Some of these results are doubtful; see the notes after them.", "values": {"infrared_active_lines": 14, "strongest_line_cm-1": 431, "its_intensity_km_per_mol": 2049, "total_intensity_km_per_mol": 7792, "highest_polar_longitudinal_frequency_cm-1": 736, "lines": [{"frequency_cm-1": 69, "symmetry": "Eg", "relative_intensity": null, "raman_active": true, "kinetic_energy": "Te 48%, O 35%, Ti 17%"}, {"frequency_cm-1": 103, "symmetry": "A2g", "relative_intensity": null, "raman_active": false, "kinetic_energy": "Te 59%, O 34%"}, {"frequency_cm-1": 108, "symmetry": "Eu (⊥ c)", "relative_intensity": 0, "raman_active": false, "kinetic_energy": "Sr 99%"}, {"frequency_cm-1": 117, "symmetry": "A2u (∥ c)", "relative_intensity": 6, "raman_active": false, "kinetic_energy": "Te 34%, Sr 32%, Ti 22%"}, {"frequency_cm-1": 127, "symmetry": "Eu (⊥ c)", "relative_intensity": 8, "raman_active": false, "kinetic_energy": "Sr 75%"}, {"frequency_cm-1": 136, "symmetry": "A2g", "relative_intensity": null, "raman_active": false, "kinetic_energy": "Ti 70%, Te 21%"}, {"frequency_cm-1": 155, "symmetry": "A2u (∥ c)", "relative_intensity": 2, "raman_active": false, "kinetic_energy": "Ti 40%, Sr 30%, O 25%"}, {"frequency_cm-1": 184, "symmetry": "A1u", "relative_intensity": null, "raman_active": false, "kinetic_energy": "Sr 98%"}, {"frequency_cm-1": 196, "symmetry": "Eu (⊥ c)", "relative_intensity": 2, "raman_active": false, "kinetic_energy": "O 99%"}, {"frequency_cm-1": 213, "symmetry": "Eg", "relative_intensity": null, "raman_active": true, "kinetic_energy": "O 99%"}, {"frequency_cm-1": 257, "symmetry": "A2u (∥ c)", "relative_intensity": 2, "raman_active": false, "kinetic_energy": "O 76%"}, {"frequency_cm-1": 262, "symmetry": "A2g", "relative_intensity": null, "raman_active": false, "kinetic_energy": "O 91%"}, {"frequency_cm-1": 288, "symmetry": "A1u", "relative_intensity": null, "raman_active": false, "kinetic_energy": "O 99%"}, {"frequency_cm-1": 303, "symmetry": "A1g", "relative_intensity": null, "raman_active": true, "kinetic_energy": "O 100%"}, {"frequency_cm-1": 316, "symmetry": "Eu (⊥ c)", "relative_intensity": 97, "raman_active": false, "kinetic_energy": "O 79%"}, {"frequency_cm-1": 323, "symmetry": "Eg", "relative_intensity": null, "raman_active": true, "kinetic_energy": "O 78%"}, {"frequency_cm-1": 365, "symmetry": "Eu (⊥ c)", "relative_intensity": 15, "raman_active": false, "kinetic_energy": "Ti 62%, Te 23%"}, {"frequency_cm-1": 366, "symmetry": "Eg", "relative_intensity": null, "raman_active": true, "kinetic_energy": "Ti 60%, Te 24%, O 16%"}, {"frequency_cm-1": 431, "symmetry": "Eu (⊥ c)", "relative_intensity": 100, "raman_active": false, "kinetic_energy": "O 89%", "motion": "stretches Ti–O"}, {"frequency_cm-1": 441, "symmetry": "Eg", "relative_intensity": null, "raman_active": true, "kinetic_energy": "O 91%", "motion": "stretches Ti–O"}, {"frequency_cm-1": 491, "symmetry": "Eu (⊥ c)", "relative_intensity": 71, "raman_active": false, "kinetic_energy": "O 93%", "motion": "stretches Ti–O"}, {"frequency_cm-1": 494, "symmetry": "Eg", "relative_intensity": null, "raman_active": true, "kinetic_energy": "O 93%", "motion": "stretches Ti–O"}, {"frequency_cm-1": 546, "symmetry": "A2u (∥ c)", "relative_intensity": 21, "raman_active": false, "kinetic_energy": "O 83%", "motion": "stretches Ti–O"}, {"frequency_cm-1": 565, "symmetry": "A2g", "relative_intensity": null, "raman_active": false, "kinetic_energy": "O 94%", "motion": "stretches Ti–O and Te–O"}, {"frequency_cm-1": 573, "symmetry": "Eu (⊥ c)", "relative_intensity": 16, "raman_active": false, "kinetic_energy": "O 96%", "motion": "stretches Te–O"}, {"frequency_cm-1": 582, "symmetry": "Eg", "relative_intensity": null, "raman_active": true, "kinetic_energy": "O 96%", "motion": "stretches Te–O"}, {"frequency_cm-1": 623, "symmetry": "A2u (∥ c)", "relative_intensity": 29, "raman_active": false, "kinetic_energy": "O 79%, Te 16%", "motion": "stretches Te–O"}, {"frequency_cm-1": 660, "symmetry": "A1g", "relative_intensity": null, "raman_active": true, "kinetic_energy": "O 100%", "motion": "stretches Ti–O"}, {"frequency_cm-1": 662, "symmetry": "A1u", "relative_intensity": null, "raman_active": false, "kinetic_energy": "O 99%", "motion": "stretches Ti–O"}, {"frequency_cm-1": 674, "symmetry": "Eu (⊥ c)", "relative_intensity": 11, "raman_active": false, "kinetic_energy": "O 93%", "motion": "stretches Te–O"}, {"frequency_cm-1": 681, "symmetry": "Eg", "relative_intensity": null, "raman_active": true, "kinetic_energy": "O 93%", "motion": "stretches Te–O"}, {"frequency_cm-1": 695, "symmetry": "A1g", "relative_intensity": null, "raman_active": true, "kinetic_energy": "O 100%", "motion": "stretches Te–O"}, {"frequency_cm-1": 696, "symmetry": "A1u", "relative_intensity": null, "raman_active": false, "kinetic_energy": "O 100%", "motion": "stretches Te–O"}, {"frequency_cm-1": 712, "symmetry": "A2g", "relative_intensity": null, "raman_active": false, "kinetic_energy": "O 72%", "motion": "stretches Te–O"}]}, "structure": {"cell": {"a": 5.198, "c": 10.709}, "sites": [["Sr", "2b", 0, 0, 0], ["Ti", "2c", "1/3", "2/3", 0.25], ["Te", "2d", "2/3", "1/3", 0.25], ["O", "12i", 0.006, 0.3852, 0.649]], "relaxed_in": "r²SCAN", "starting_structure": "a calculated one from the Alexandria database"}, "ground_state": {"method": "r²SCAN", "program": "dft", "energy_above_hull_meV_per_atom": 0, "magnetic_order": "none"}, "notes_on_the_results": {"notes": ["The second strongest line, at 316 cm⁻¹, is 97% as strong as the strongest, so a small error could make them change places.", "The Born charges, as means over directions and each element's atoms, are 2.72 for Sr, 4.72 for Ti, 4.90 for Te and −2.06 for O. A line's dipole needn't follow from the mean Born charges, since their principal values run from 2.84 to 5.66 for Ti, from 2.75 to 5.97 for Te and from −3.20 to −1.08 for O."]}, "run_times": {"this_property": ["r²SCAN DFPT Γ-point phonons, permittivity and Born charges with their ground state (18 atoms, 48 k-points, further k-points of its own for the field's response): 33 s on 16 vCPUs (Intel Xeon)."]}}